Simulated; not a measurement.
{"formula": "Sb2S3", "space_group": "C2/m", "property": "point defect", "of": {"defect": "Te on Sb's site", "site": ["Sb", "4i", 0.0068, 0, 0.2928]}, "method": {"name": "HSE06 supercell at one k-point, with the atoms held where r²SCAN+rVV10 left them after a search in PBEsol, and corrected for its size", "program": "VASP 6.6.1, with our DFT code for the band gap and the permittivities, and pydefect 0.10.1 for the correction", "known_error": "Twenty donors' levels were 0.13 eV from measured ones on average, but the eight deeper than 0.1 eV were 0.3 off and the worst 1.2."}, "notes": ["Charges from +1 to −3 were calculated, in a supercell of 50 atoms whose images lie 9.5 Å apart. There, at one mean-value k-point, away from Γ, VASP relaxed 21 defect structures with PBEsol, and then, with r²SCAN+rVV10, the best at each charge that the defect held. A relaxation stops, often at its first step in the second functional, once it is predicted to gain under 4 meV more in the first or 8 meV in the second, and that gain is counted. One that runs out of steps may have up to 50 meV left. The size correction (after Kumagai and Oba) uses a static permittivity of 7 to 92 by axis. Of two sites it is on the one that is lowest at a charge of +1, by 0.07 eV in PBEsol. Its other charges were started only there, and on another site its levels may differ.", "Only the nearest neighbours are listed, so longer bonds may be left out.", "The remaining notes are on the crystal's structure and ground state.", "The gap in r²SCAN+rVV10 is typically 20 to 30% too narrow, by our tests."], "caution": "The crystal's structure or ground state is in some doubt; see the notes after the results.", "values": {"host_band_gap_eV": 1.76, "stable_charges": [1, -1, -3], "transition_levels": [{"charges": "+1/-1", "above_valence_band_eV": 1.05, "below_conduction_band_eV": 0.71}, {"charges": "-1/-3", "above_valence_band_eV": 1.25, "below_conduction_band_eV": 0.51}]}, "structure": {"cell": {"a": 14.374, "b": 3.793, "c": 9.482, "beta": 97.82}, "sites": [["Sb", "4i", 0.0068, 0, 0.2928], ["Sb", "4i", 0.2461, 0, 0.6832], ["S", "4i", 0.1509, 0, 0.1715], ["S", "4i", 0.3533, 0, 0.5034], ["S", "4i", 0.4301, 0, 0.1468]], "relaxed_in": "r²SCAN+rVV10", "starting_structure": "a guess, made by putting other elements into another crystal's structure, and relaxing or resizing it with learned potentials"}, "ground_state": {"method": "r²SCAN+rVV10", "program": "our DFT code", "energy_above_hull_meV_per_atom": 41, "magnetic_order": "none"}, "notes_on_the_results": {"notes": ["VASP then ran HSE06 on six of the defect's structures and on the perfect cell, with the atoms held. Those are the states that were stable in r²SCAN or might become so, and the hybrid hasn't tested any other charge. The valence-band top is the perfect cell's highest level, moved by r²SCAN's step from its k-point to the true top, and the gap of 1.8 eV is HSE06's by our DFT code. These values leave out spin–orbit coupling, which narrows the ground state's gap by 0.04 eV.", "As the Fermi level rises through the gap, the defect's charge goes from +1 to −1, then −3. (+1/−1) lies 1.05 eV above the valence-band top and 0.71 eV below the conduction-band bottom. It takes more than one electron at once (negative U), and there the charge 0 lies 0.22 eV higher. (−1/−3) lies 1.25 eV above the valence-band top and 0.51 eV below the conduction-band bottom. It takes more than one electron at once (negative U), and there the charge −2 lies 0.16 eV higher.", "Counting from the valence-band top, the study from r²SCAN+rVV10's energies, in the same gap, has (+1/−1) at 1.00 eV; (−1/−3) at 1.24 eV.", "At a charge of +1, it has 3 S at 2.40 to 2.43 Å, where Sb had 3 S at 2.51 Å. At a charge of −1, it has 3 S at 2.51 to 2.75 Å, where Sb had 3 S at 2.51 Å, and lies 1.1 Å off the site. At a charge of −3, it has 2 S at 2.60 to 2.65 Å and 1 Sb at 2.90 Å, where Sb had 3 S at 2.51 Å (of which 1 S is now 3.37 Å away), and lies 1.5 Å off the site, and 2 S atoms have moved 0.8 to 0.9 Å away from the defect's site.", "The remaining notes are on the crystal's structure and ground state.", "Started from a learned potential's guess instead, DFT relaxes the crystal into another form, with space group C2/m and 24.91 Å³ per atom, which is 13 meV per atom lower.", "The crystal lies 41 meV per atom above another structure of this formula, one from the Materials Project in space group Pnma."]}, "run_times": {"this_property": ["Our DFT code, r²SCAN single point, 2 runs (10 atoms): 8 s (40 k-points) and 14 s (144 k-points) on 4 vCPUs (AMD EPYC).", "Our DFT code, r²SCAN single point with band energies (10 atoms, 40 k-points, bands at 98 k-points): 8 s on 16 vCPUs (AMD EPYC).", "Our DFT code, r²SCAN single point with band energies, 4 runs (10 atoms): from 8 s (40 k-points, bands at 10 k-points) to 21 s (80 k-points, bands at 4 k-points) on 4 vCPUs (AMD EPYC), summing to 55 s.", "Our DFT code, HSE06 single point with band energies (10 atoms, 60 k-points, bands at 6 k-points): 2.8 min on 16 vCPUs (AMD EPYC).", "Our DFT code, r²SCAN DFPT Γ-point phonons, permittivity and Born charges with their ground state (10 atoms, 108 k-points, further k-points of its own for the field's response): 50 s on 16 vCPUs (AMD EPYC).", "Our DFT code, r²SCAN DFPT Γ-point phonons with their ground state (10 atoms, 432 k-points): 79 s on 16 vCPUs (AMD EPYC).", "pydefect, finite-size charge corrections, 31 runs: 2 to 4 s each on 4 vCPUs (AMD EPYC), summing to 93 s.", "Its runs, timed or not, include those on the perfect crystal, and the semilocal search for the defect's structures."]}}